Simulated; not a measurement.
{"step": "Al(CH3)3I* + MoO2I* → Al(CH3)2I* + MoO2(CH3)I*", "face": "Mo(110)", "about": "Part of a network of reactions for the thermal atomic layer deposition of Mo on itself. The slab was cut from the crystal at rev-vdW-DF2's lattice (a = 3.149 Å), and is 6.7 Å thick, with its lowest 50% of atoms held. In rev-vdW-DF2's tests of this slab with Cl, CO and an adatom, a finer k-mesh than the energies' moved an energy of adsorption by up to 0.03 eV (1.5%), a wider cell (where the site was the same) by 0.02 eV (0.8%), and more held layers by 0.02 eV (0.9%), where the percentages are of those energies' mean size. ", "method": "Plane-wave PAW DFT in our DFT code. rev-vdW-DF2 made the structures and vibrations, from starts that learned potentials proposed, and r²SCAN+rVV10, optB88-vdW and RPBE are single points on those structures. optB88-vdW is close kin to rev-vdW-DF2, so their agreement shows little, and RPBE has no dispersion, so it binds large fragments too weakly. A star marks what is adsorbed. Each fragment is alone in its cell on a clean face, where a film that grows is crowded and rough. Energies are electronic, with no zero-point energy unless they say so. The slab is Mo64, with its lowest 32 atoms held, in a cell of 1.12 nm² by 25 Å, with a dipole correction. Its k-mesh is 2×2 shifted for structures and 3×3 for energies, which are extrapolated from a Gaussian smearing of 0.2 eV. Each energy had a search for lower electronic states. rev-vdW-DF2's also tested for a magnet, and the other methods have spin only where it found one. Wavenumbers are with the slab held still, so by the reduced mass the stretch of a bond to one of its atoms is too low, by up to about half where that atom is much the lighter. Reactants and products are each at their lowest found, and apart, from runs that aren't among those timed here. Atoms count as bonded within 1.22 times the sum of their covalent radii plus 0.1 Å, and hollows of different stacking aren't told apart.", "search": "The learned potential PET-MAD began 36 scans and 80 guesses with the bonds half made, and refined the lowest, which it also tried at 24 other places. Another learned potential climbed from 32 copies of the lowest tops. DFT tried 3 of the lowest paths, and a lower one may exist. Moves between sites and conformers are taken to be faster than the step. One calculator jumped between all these structures, which is the likely cause of any warning on its trajectory's energy.", "known_errors": ["Against 15 barriers of small molecules on Ru, Rh, Ir and NiAl, derived from measurements (three are those of functionals that match molecular beams, one of them RPBE), the mean absolute error was 0.41 eV (46% of the mean size) in rev-vdW-DF2, 0.50 (55%) in r²SCAN+rVV10, 0.35 (39%) in optB88-vdW and 0.16 (18%) in RPBE. On average rev-vdW-DF2 put the 7 from the gas 0.56 eV (77%) too low, the 5 splittings on the surface 0.29 eV (31%) too low and the 3 recombinations 0.28 eV (22%) too high. In rev-vdW-DF2, 29 differences between them of over 0.2 eV (0.87 on average) were 58% off, and 86% had the right sign. So rev-vdW-DF2 missed our pass mark (0.2 eV and 25%, with differences under 50% off and 85% right in sign). RPBE met it. Trends between faces are barely tested. No measured case had a halogen, a precursor or a large ligand, or was on Mo or a silicide.", "In all 26 whole reactions that were checked against tabulated enthalpies (of metal halides, carbonyls and RuO₄), all four methods put the way from the gaseous precursor to the film too far uphill, by a mean 1.6 to 1.9 eV a molecule (47% to 57% of the mean size). Their spread doesn't show this error, and how it's shared among the steps is unknown.", "A random 162 steps were searched again on PET-MAD alone, about three times as hard and from another seed. In rev-vdW-DF2 its top was over 0.1 eV lower (about 14% of a typical barrier) in 24, and that much higher in 11. Only 10 of the lower ones were converged saddles that lead to the products, and those were at most 0.5 eV lower.", "As a test of the program alone, VASP made r²SCAN+rVV10 single points on the same structures for 1099 steps of smaller fragments without spin. Its barriers differed from our DFT code's by a mean 0.004 eV (0.6% of their mean size), and by at most 0.03."], "outcome": "On the lowest proposed path DFT couldn't converge this step's saddle, so the barrier is only an estimate, which may be too high or too low. The top is no stationary point: DFT relaxed it with its reacting coordinates held where PET-MAD's path was highest, and with springs on any other bond within the adsorbate that was about to part. Its distances from the slab were held too, as a first relaxation slid away from that point or was otherwise unsound. ", "in_rev-vdW-DF2": {"apart": {"Al(CH3)3I*": "I to 3 Mo", "MoO2I*": "Mo to 4 Mo; I to 3 Mo; O to 3 Mo (×2)", "MoO2(CH3)I*": "Mo to 4 Mo; C to 2 Mo; H to 1 Mo; I to 3 Mo; O to 2 Mo; O to 3 Mo"}, "at_the_top": {"bonds_to_the_slab_Å": {"Al1–Mo(s)": [3.19, 3.21], "C2–Mo(s)": [2.61], "H3–Mo(s)": [2.17], "C6–Mo(s)": [2.62], "H9–Mo(s)": [2.13], "I14–Mo(s)": [2.74, 2.85, 2.99], "Mo15–Mo(s)": [2.49, 2.54, 2.84, 2.97], "I16–Mo(s)": [2.86, 2.92, 3.01], "O17–Mo(s)": [2.1, 2.15, 2.18], "O18–Mo(s)": [2.01]}, "own_bonds_Å": {"Al1–C2": 2.01, "Al1–C6": 2.04, "Al1–C10": 2.0, "Al1–I14": 3.12, "Mo15–I16": 3.27, "Mo15–O17": 2.15, "Mo15–O18": 1.85}, "bader_charge_e": -2.31, "bader_charges_e": {"Al1": 2.12, "C2": -0.78, "C6": -0.76, "C10": -0.67, "I14": -0.44, "Mo15": 0.8, "I16": -0.42, "O17": -1.13, "O18": -0.98}, "work_function_eV": {"clean": 4.84, "with_it": 4.26}, "d_band_centre_of_the_bonded_atoms_when_clean_eV": -0.21, "largest_move_of_a_slab_atom_Å": 0.25, "wavenumbers_cm-1": "71i 30 50 55 65 71 92 100 109 121 129 132 142 147 162 181 198 204 228 265 283 331 340 346 381 452 458 520 550 572 582 589 633 644 663 701 1167 1202 1214 1261 1296 1370 1373 1402 1407 2504 2687 2886 2919 2929 2972 2986 2997 3011", "structure_Å": "Al1 0.00 0.00 2.87; C2 -1.45 -1.38 2.71; H3 -2.21 -1.75 1.98; H4 -0.97 -2.28 3.14; H5 -2.11 -0.95 3.49; C6 0.10 2.03 2.68; H7 -0.85 2.35 3.14; H8 0.94 2.28 3.35; H9 0.26 2.78 1.85; C10 0.55 -0.27 4.77; H11 -0.33 -0.06 5.40; H12 0.86 -1.31 4.99; H13 1.36 0.39 5.11; I14 3.07 -0.12 2.30; Mo15 -1.33 -4.84 1.93; I16 -0.12 -7.83 2.43; O17 0.73 -4.51 1.40; O18 -2.94 -3.96 2.18; Mo(s) -1.31 -1.03 0.13; Mo(s) 0.48 1.55 0.13; Mo(s) 1.42 -1.02 -0.03; Mo(s) 3.24 1.56 0.01; Mo(s) 4.19 -1.14 0.02; Mo(s) 0.55 -6.21 0.09; Mo(s) -0.48 -3.51 0.00; Mo(s) -2.24 -6.21 0.00; Mo(s) -3.24 -3.61 0.23; Mo(s) 1.41 -8.76 0.02; Mo(s) -1.32 -8.74 0.01; Mo(s) 2.28 -3.70 0.09"}}, "notes": ["Al(CH3)2I* has no energy, as it relaxed to Al(CH3)* + CH3* + I*."], "doubts": ["Some of these results are doubtful; see the notes after them."], "notes_on_the_results": {"doubts": ["Al(CH3)3I* has a pose 1.26 eV lower in rev-vdW-DF2 that counts as broken, though its Al–C distance is only 2.77 Å, so its energy depends on where a bond is taken to end.", "MoO2I* is 0.47 eV higher in rev-vdW-DF2 in the lowest pose found with no bond past the usual limit."]}, "run_times": ["a search for a fragment's poses with the learned potential PET-MAD (78 atoms): 471 s on 16 vCPUs (AMD EPYC).", "a search for a step's saddles with the learned potential PET-MAD (82 atoms): 2,434 s on 16 vCPUs (AMD EPYC).", "rev-vdW-DF2 search for a saddle and its ends in our DFT code, with the learned potential PET-MAD choosing the steps, 3 runs (82 atoms): 326 to 4,266 s each on 16 vCPUs (AMD EPYC).", "rev-vdW-DF2 relaxation of a slab in our DFT code (64 atoms): 29 s on 16 vCPUs (AMD EPYC).", "rev-vdW-DF2 single point on a slab in our DFT code, with a search for lower electronic states, 3 runs (64 to 82 atoms): 20 to 342 s each on 16 vCPUs (AMD EPYC).", "r²SCAN+rVV10 single point on a slab in our DFT code, with a search for lower electronic states, 2 runs (64 to 82 atoms): 166 to 234 s each on 16 vCPUs (AMD EPYC).", "optB88-vdW single point on a slab in our DFT code, with a search for lower electronic states, 2 runs (64 to 82 atoms): 41 to 64 s each on 16 vCPUs (AMD EPYC).", "RPBE single point on a slab in our DFT code, with a search for lower electronic states, 2 runs (64 to 82 atoms): 44 to 45 s each on 16 vCPUs (AMD EPYC).", "searches for saddles and their ends with a learned potential, and not DFT (82 atoms): 37 s on one shared H100.", "rev-vdW-DF2 relaxation of a held top in our DFT code, with the learned potential PET-MAD choosing the steps (82 atoms): 182 s on 16 vCPUs (AMD EPYC).", "rev-vdW-DF2 force constants of an adsorbate by finite differences in our DFT code, 3 runs (82 atoms): 590 to 1,166 s each on 16 vCPUs (AMD EPYC, Intel Xeon)."]}